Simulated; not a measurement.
{"formula": "CuIn3P2Te2", "space_group": "P-4m2", "property": "point defect", "of": {"defect": "Cu on In's site", "site": ["In", "1d", 0, 0, 0.5]}, "method": {"name": "HSE06 supercell at one k-point, with the atoms held where r²SCAN+rVV10 left them after a search in PBEsol, and corrected for its size", "program": "VASP 6.6.1, with our DFT code for the band gap and the permittivities, and pydefect 0.10.1 for the correction", "known_error": "This sort of defect wasn't checked systematically, but donors' levels deeper than 0.1 eV were 0.3 eV from measured ones on average, and anion vacancies' 0.5 eV."}, "notes": ["Charges from 0 to −4 were calculated, in a supercell of 48 atoms whose images lie 9.5 Å apart. There, at one mean-value k-point, away from Γ, VASP relaxed 16 defect structures with PBEsol, and then, with r²SCAN+rVV10, the best at each charge that the defect held. A relaxation stops, often at its first step in the second functional, once it is predicted to gain under 4 meV more in the first or 8 meV in the second, and that gain is counted. One that runs out of steps may have up to 50 meV left. The size correction (after Kumagai and Oba) uses a static permittivity of 12.0 to 12.2 by axis, from our DFT code's perturbation theory with r²SCAN. That functional gives this crystal a direct gap of only 0.32 eV, so the permittivity is a rough one, from a coarse k-mesh that avoids the points of high symmetry. Of two sites it is on the one that is lowest at a charge of −2, by 0.29 eV in PBEsol. Its other charges were started only there, and on another site its levels may differ.", "Only the nearest neighbours are listed, so longer bonds may be left out.", "A shallow level's depth isn't the hybrid's own, since the model takes its mass and permittivity from the study in r²SCAN.", "The remaining notes are on the crystal's structure and ground state.", "The ground state's two gaps alone don't show whether spin–orbit coupling has inverted the bands.", "r²SCAN+rVV10 puts Cu's and Ag's filled d levels too high, so such a compound's gap is typically 0.6 to 1.1 eV too narrow, and can close.", "With spin–orbit coupling a gap in r²SCAN+rVV10 is usually too narrow, unless the bands are inverted, so it needn't be nearer the real one than the gap without."], "caution": "Some of these results are doubtful; see the notes after them.", "structure": {"cell": {"a": 4.262, "c": 12.137}, "sites": [["Cu", "1a", 0, 0, 0], ["In", "1d", 0, 0, 0.5], ["In", "2f", 0.5, 0.5, 0.2639], ["P", "2g", 0, 0.5, 0.3817], ["Te", "2g", 0, 0.5, 0.8845]], "relaxed_in": "r²SCAN+rVV10", "starting_structure": "a calculated one, made by putting other elements into a structure from the Materials Project or the Crystallography Open Database and relaxing it with the learned potential PET-OMat"}, "values": {"host_band_gap_eV": 0.8, "stable_charges": [0, -1, -2], "further_charges_may_be_stable": true, "transition_levels": [{"charges": "0/-1", "above_valence_band_eV": 0.04, "below_conduction_band_eV": 0.76, "kind": "shallow acceptor"}, {"charges": "-1/-2", "above_valence_band_eV": 0.17, "below_conduction_band_eV": 0.63, "kind": "shallow acceptor"}]}, "ground_state": {"method": "r²SCAN+rVV10", "program": "our DFT code", "energy_above_hull_meV_per_atom": 12, "magnetic_order": "none"}, "notes_on_the_results": {"notes": ["VASP then ran HSE06 on two of the defect's structures and on the perfect cell, with the atoms held. Those are the states that were stable in r²SCAN or might become so, with any other spin that lay lowest in PBEsol but that neither of the two could hold, and the hybrid hasn't tested any other charge. The valence-band top is the perfect cell's highest level, moved by r²SCAN's step from its k-point to the true top, and the gap of 0.8 eV is HSE06's by our DFT code. These values leave out spin–orbit coupling, which narrows the ground state's gap by 0.12 eV.", "As the Fermi level rises through the gap, the defect's charge goes from 0 to −1, then −2. (0/−1) is shallow: no deeper state of its hole was found, and a hydrogen-like model with a calculated band mass of 0.46 free-electron masses binds it by roughly 0.043 eV. (−1/−2) is shallow: no deeper state of its hole was found, and a hydrogen-like model with a calculated band mass of 0.46 free-electron masses binds it by roughly 0.17 eV. No positive state was found to be stable in the gap.", "Counting from the valence-band top, the study from r²SCAN+rVV10's energies, in the same gap, has (0/−1) shallow, about 0.043 eV from the valence-band top by a hydrogen-like model; (−1/−2) shallow, about 0.17 eV from the valence-band top by a hydrogen-like model.", "At a charge of −2, it has 4 P at 2.32 Å, where In had 4 P at 2.57 Å.", "In HSE06 some of the charge is in a band at a charge of −1, so that state is left out.", "Where Cu has a partly filled d or f shell, its levels are less sure, since its structures and spins come from semilocal functionals, and a hybrid too can misplace such a shell. No run was made at a positive charge, since the search stops where PBEsol shows no level of the defect's own for more holes, so such a state isn't ruled out.", "These further numbers aren't settled. A state at a charge of −1 isn't counted, since some of the charge is in a band. If it is counted, then by HSE06's own states, at −1 and −2, (−1/−2) lies 0.18 eV above the valence-band top. The energy of so spread a hole depends on the cell. At its one k-point, the perfect crystal's highest filled level lies 0.15 eV below the valence-band top, and the hole gains up to 0.10 eV by exchange with itself."]}, "run_times": {"this_property": ["Our DFT code, r²SCAN single point, 2 runs (8 atoms): 10 s (50 k-points) and 14 s (243 k-points) on 4 vCPUs (AMD EPYC).", "Our DFT code, r²SCAN single point with band energies, 4 runs (8 atoms): from 10 s (147 k-points, bands at 4 k-points) to 25 s (100 k-points, bands at 78 k-points) on 4 vCPUs (AMD EPYC), summing to 58 s.", "Our DFT code, HSE06 single point with band energies (8 atoms, 147 k-points, bands at 3 k-points): 2.2 min on 16 vCPUs (AMD EPYC).", "Our DFT code, HSE06 single point (8 atoms, 147 k-points): 69 s on 16 vCPUs (AMD EPYC).", "Our DFT code, r²SCAN DFPT permittivity and Born charges with their ground state (8 atoms, 36 k-points): 4.1 min on 4 vCPUs (AMD EPYC).", "Our DFT code, r²SCAN DFPT Γ-point phonons with their ground state (8 atoms, 36 k-points): 12 min on 4 vCPUs (AMD EPYC).", "pydefect, finite-size charge corrections, 16 runs: 2 to 4 s each on 4 vCPUs, summing to 46 s.", "Its runs, timed or not, include those on the perfect crystal, and the semilocal search for the defect's structures."]}}